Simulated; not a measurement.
{"material": "amorphous SiO₂/largely crystalline HfO₂ with an oxide layer of 75% Ga and 25% C", "family": "dipole layers between amorphous silica and largely crystalline hafnia", "design": {"dopant": "C", "codopant": "Ga", "share": 75}, "added_cations_1e14_per_cm2": {"C": 1.81, "Ga": 5.44}, "method": "Learned potentials made this structure. NEP89 quenched the two films, and PET-MAD relaxed them, and then, with every mass set to 25 u, melted the middle of the stack at 5000 K, held it at 3200 K for 4.5 ps, cooled it to 1400 K in 9 ps and then to 100 K, and relaxed it. r²SCAN at 500 eV (PAW, Γ point, dipole correction) then relaxed it for up to 12 steps, towards 0.12 eV/Å. Atoms tagged 0 stayed where the potentials put them, and those tagged 2 moved as one body. The undoped stacks' and crystalline oxides' values were calculated beforehand in the DFT code, with the same PAW files. A threshold shift is the vacuum step of a blank, which is the same stack with a layer of HfO₂, less this stack's. In trials with C alone, no chain of bonds joined the silica to the hafnia in 12 of 16 cells. The shift of such a cell is that of two separate faces with the oxide between them, and not of a bonded gate stack. About half of the carbon was free CO₂.", "check_against_measurements": "This method missed its check: for six elements, differences between mean shifts were 0.32 V off, where 0.25 was allowed and predicting no change gives 0.44. That supports a large change's direction, and not its size. The other quantities are unchecked. No measured shift was compared for C. No measured shift was compared for Ga.", "limits": "There is no silicon channel, gate metal or fixed charge, and the layer was put at the interface by hand. The potentials have no explicit long-range electrostatics. PET-MAD's energies favour large dipoles more than r²SCAN's do, so it probably exaggerates differences between layers. The slab's free faces can set its gap. The melt's height is fixed by an assumed volume for each oxide, which the added thickness mostly repeats.", "note": "This is one small glass. Its step scatters from glass to glass by 0.6 to 1.2 V, depending on the layer, so only the mean of many is a prediction. A state's shares are as the DFT code divides it among the atoms, and another division would give other shares.", "zero_of_the_shifts": "The blank only adds HfO₂ to HfO₂, which should shift nothing, yet its vacuum step lies 0.26 ± 0.05 V from that of the stack with no layer, for an unknown cause. So the zero of these shifts is unsure by about that much, and those from the blank were mostly more negative than the measured ones.", "threshold_shift_of_all_cells_V": {"mean": 0.051, "standard_error": 0.082, "cells": 126, "mean_from_the_stack_with_no_layer": 0.314}, "r2SCAN": {"vacuum_step_hafnia_less_silica_eV": -1.404, "slab_gap_eV": 3.436, "highest_filled_state_shares": {"O": 0.94, "Si": 0.0, "Hf": 0.01, "Ga": 0.04, "C": 0.0}, "lowest_empty_state_shares": {"O": 0.4, "Si": 0.0, "Hf": 0.59, "Ga": 0.0, "C": 0.0}, "threshold_shift_V": 0.453, "largest_force_left_eV_per_angstrom": 0.116, "dopants": {"C": {"effective_coordination_number": 2.49, "oxygen_bond_angstrom": 1.218, "share_of_its_oxygens_on_Si": 0.0, "share_of_its_oxygens_on_Hf": 0.4}, "Ga": {"effective_coordination_number": 4.4, "oxygen_bond_angstrom": 1.904, "share_of_its_oxygens_on_Si": 0.17, "share_of_its_oxygens_on_Hf": 0.7}}, "Si_O_Si_bridges": 46, "oxygens_on_one_Si": 4, "O_O_bonds": 0}, "structure_from_the_learned_potentials": {"cell_angstrom": [10.5, 10.5, 29.0], "elements": "O O O O Si O O Si O O O Si O O Si O O Si O O O O O O O O O O Si O Si O Si O O Si O Si O O O O Si O Si O O Si O O Si Si Si O O Si O O O O O Si Si O Si Si O Si Si Si O O O O O O O O O O Hf Hf Hf Hf Hf O Hf O O Hf Hf O O O O O O O O Hf O O O Hf Hf O Hf O O Hf Hf O Hf O O Hf O O O O O O Hf O O Hf Hf Hf O O Hf Hf Hf O Hf O O O O O O O O O O O O O O Ga Ga O O O O O C Ga O O Ga O C Ga Ga", "tags": "010000101011000010001100101101100111011101101010101010001111111000110110212121212221211122121222221122121221111222212111122112112111222211111221111111111111111111111", "positions_angstrom": [[1.927, 1.31, 7.704], [0.821, 9.484, 12.119], [3.949, 4.829, 5.933], [0.362, 1.265, 5.583], [1.901, 1.433, 6.071], [4.692, 8.739, 5.449], [3.825, 1.796, 14.638], [2.369, 4.428, 6.063], [1.446, 1.562, 12.257], [0.579, 6.617, 7.507], [9.98, 6.412, 12.12], [5.497, 5.76, 12.939], [9.398, 4.539, 7.284], [5.057, 4.369, 8.134], [8.849, 8.543, 6.129], [2.846, 0.21, 5.557], [5.616, 5.991, 14.514], [0.757, 1.27, 8.82], [10.086, 7.746, 5.407], [2.122, 8.178, 5.928], [9.441, 0.732, 12.151], [7.088, 6.134, 12.352], [7.41, 8.107, 5.496], [7.438, 3.297, 8.509], [5.483, 2.877, 10.258], [5.612, 6.641, 6.742], [4.901, 7.952, 9.662], [2.597, 8.265, 10.754], [5.364, 5.053, 6.703], [0.626, 4.045, 11.911], [4.543, 3.017, 11.571], [6.166, 9.104, 7.567], [8.04, 3.655, 7.032], [3.02, 3.363, 11.174], [0.21, 5.259, 9.628], [9.078, 8.255, 9.348], [9.86, 1.13, 8.016], [0.418, 0.418, 12.794], [4.565, 1.442, 12.014], [0.826, 2.515, 9.834], [2.357, 2.89, 5.509], [8.534, 9.544, 10.197], [7.611, 5.807, 10.79], [6.804, 4.389, 6.222], [1.494, 2.839, 11.289], [1.598, 4.3, 7.518], [4.786, 9.335, 11.888], [5.981, 8.136, 6.259], [6.896, 0.468, 11.569], [1.528, 5.65, 5.308], [5.345, 0.224, 11.24], [9.491, 1.085, 6.429], [6.12, 3.906, 9.229], [8.904, 10.156, 5.977], [3.611, 9.394, 7.755], [0.962, 7.053, 5.99], [5.407, 2.874, 16.662], [0.131, 8.129, 9.809], [8.212, 7.015, 9.941], [1.173, 10.455, 9.709], [6.32, 5.289, 10.037], [8.287, 10.161, 11.71], [4.164, 8.032, 11.128], [8.875, 8.168, 7.703], [4.966, 9.235, 8.646], [0.256, 5.11, 8.022], [4.505, 6.74, 12.07], [10.183, 5.103, 11.16], [3.306, 9.262, 6.155], [1.194, 9.082, 10.588], [5.12, 0.044, 9.622], [8.444, 2.309, 6.209], [2.495, 6.587, 23.63], [7.844, 8.435, 18.217], [2.491, 1.338, 23.633], [9.835, 7.87, 19.493], [5.993, 9.027, 23.688], [9.098, 5.37, 19.89], [4.24, 1.377, 21.678], [2.433, 3.914, 16.49], [9.494, 5.216, 22.158], [4.243, 2.631, 23.262], [0.744, 7.879, 23.26], [9.819, 4.24, 18.43], [7.742, 7.88, 23.26], [9.424, 0.146, 19.982], [9.564, 9.458, 18.238], [6.87, 0.576, 15.003], [7.742, 1.38, 21.678], [0.744, 2.629, 23.261], [0.574, 1.571, 19.555], [2.494, 9.028, 23.692], [2.574, 5.51, 20.068], [0.745, 4.101, 21.872], [0.739, 1.379, 21.676], [2.494, 3.779, 23.69], [9.492, 6.584, 23.63], [7.74, 6.63, 21.676], [6.035, 2.772, 19.793], [2.756, 9.643, 18.172], [5.992, 6.586, 23.63], [9.494, 3.775, 23.684], [8.175, 9.1, 12.937], [2.496, 10.466, 22.163], [7.745, 1.694, 19.572], [5.993, 1.338, 23.633], [5.993, 5.216, 22.159], [9.447, 2.736, 19.889], [5.936, 7.982, 19.736], [7.822, 9.348, 14.938], [4.45, 1.506, 19.644], [7.743, 9.353, 21.872], [5.993, 10.466, 22.163], [9.494, 9.024, 23.684], [5.994, 3.778, 23.687], [7.693, 6.847, 19.498], [4.241, 6.628, 21.673], [6.922, 5.893, 17.552], [4.537, 0.342, 18.018], [2.47, 0.47, 19.83], [9.311, 9.731, 16.144], [4.243, 4.101, 21.873], [4.243, 7.878, 23.26], [10.36, 0.963, 17.774], [6.047, 5.456, 20.003], [7.744, 2.631, 23.261], [6.01, 9.348, 18.193], [7.134, 1.94, 16.364], [4.243, 9.351, 21.874], [4.234, 8.325, 17.91], [5.739, 4.25, 18.324], [4.137, 6.911, 19.526], [9.495, 10.466, 22.161], [0.747, 9.352, 21.874], [2.494, 5.216, 22.16], [7.743, 4.102, 21.871], [6.092, 0.186, 20.043], [4.182, 5.56, 18.048], [7.788, 3.237, 18.017], [8.564, 2.913, 15.336], [0.978, 9.162, 17.391], [9.494, 1.334, 23.633], [0.742, 6.627, 21.676], [0.762, 5.739, 18.267], [5.123, 4.201, 12.55], [3.538, 10.023, 14.271], [6.315, 8.587, 16.152], [9.146, 4.65, 14.17], [9.613, 4.598, 16.356], [3.403, 2.443, 16.709], [0.931, 6.918, 19.711], [2.396, 0.786, 16.768], [1.101, 3.29, 18.822], [3.79, 3.059, 18.628], [7.435, 0.558, 17.856], [0.531, 0.402, 14.382], [9.112, 4.083, 15.314], [0.632, 0.224, 16.178], [8.157, 7.212, 14.918], [8.643, 4.577, 10.964], [8.794, 6.344, 13.49], [2.393, 8.111, 19.602], [3.678, 0.668, 14.445], [2.4, 4.644, 18.19], [6.596, 6.742, 15.913]]}, "structure_after_r2SCAN": {"cell_angstrom": [10.5, 10.5, 29.0], "elements": "O O O O Si O O Si O O O Si O O Si O O Si O O O O O O O O O O Si O Si O Si O O Si O Si O O O O Si O Si O O Si O O Si Si Si O O Si O O O O O Si Si O Si Si O Si Si Si O O O O O O O O O O Hf Hf Hf Hf Hf O Hf O O Hf Hf O O O O O O O O Hf O O O Hf Hf O Hf O O Hf Hf O Hf O O Hf O O O O O O Hf O O Hf Hf Hf O O Hf Hf Hf O Hf O O O O O O O O O O O O O O Ga Ga O O O O O C Ga O O Ga O C Ga Ga", "tags": "010000101011000010001100101101100111011101101010101010001111111000110110212121212221211122121222221122121221111222212111122112112111222211111221111111111111111111111", "positions_angstrom": [[1.927, 1.31, 7.704], [0.736, 9.477, 12.078], [3.949, 4.829, 5.933], [0.362, 1.265, 5.583], [1.901, 1.433, 6.071], [4.692, 8.739, 5.449], [3.35, 1.659, 14.404], [2.369, 4.428, 6.063], [1.384, 1.54, 12.158], [0.579, 6.617, 7.507], [9.91, 6.382, 12.149], [5.38, 5.692, 12.805], [9.398, 4.539, 7.284], [5.057, 4.369, 8.134], [8.849, 8.543, 6.129], [2.846, 0.21, 5.557], [5.41, 5.851, 14.384], [0.757, 1.27, 8.82], [10.086, 7.746, 5.407], [2.122, 8.178, 5.928], [9.368, 0.764, 11.865], [6.964, 6.148, 12.273], [7.41, 8.107, 5.496], [7.438, 3.297, 8.509], [5.42, 2.809, 10.182], [5.612, 6.641, 6.742], [4.886, 7.94, 9.637], [2.557, 8.283, 10.714], [5.364, 5.053, 6.703], [0.563, 4.036, 11.902], [4.463, 2.966, 11.475], [6.166, 9.104, 7.567], [8.04, 3.655, 7.032], [2.955, 3.369, 11.092], [0.19, 5.273, 9.628], [9.018, 8.254, 9.323], [9.86, 1.13, 8.016], [0.275, 0.443, 12.622], [4.439, 1.407, 11.951], [0.774, 2.542, 9.79], [2.357, 2.89, 5.509], [8.396, 9.573, 10.032], [7.551, 5.803, 10.746], [6.804, 4.389, 6.222], [1.434, 2.854, 11.244], [1.598, 4.3, 7.518], [4.776, 9.297, 11.862], [5.981, 8.136, 6.259], [6.811, 0.546, 11.476], [1.528, 5.65, 5.308], [5.269, 0.215, 11.211], [9.491, 1.085, 6.429], [6.101, 3.864, 9.214], [8.904, 10.156, 5.977], [3.611, 9.394, 7.755], [0.962, 7.053, 5.99], [4.936, 2.785, 16.323], [0.056, 8.138, 9.822], [8.155, 7.016, 9.915], [1.157, 10.454, 9.694], [6.268, 5.244, 10.023], [8.182, 10.209, 11.524], [4.116, 8.017, 11.08], [8.875, 8.168, 7.703], [4.966, 9.235, 8.646], [0.256, 5.11, 8.022], [4.386, 6.686, 11.972], [10.13, 5.104, 11.151], [3.306, 9.262, 6.155], [1.147, 9.08, 10.561], [5.052, 0.044, 9.601], [8.444, 2.309, 6.209], [1.972, 6.483, 23.26], [7.357, 8.365, 17.881], [1.968, 1.234, 23.263], [9.338, 7.773, 19.148], [5.47, 8.923, 23.319], [8.611, 5.275, 19.556], [3.717, 1.273, 21.309], [1.953, 3.849, 16.115], [8.971, 5.112, 21.789], [3.72, 2.526, 22.893], [0.222, 7.775, 22.891], [9.306, 4.146, 18.091], [7.219, 7.776, 22.89], [8.908, 0.054, 19.63], [9.063, 9.374, 17.911], [6.376, 0.484, 14.643], [7.22, 1.276, 21.308], [0.221, 2.525, 22.892], [0.087, 1.503, 19.209], [1.971, 8.923, 23.322], [2.065, 5.408, 19.677], [0.222, 3.997, 21.503], [0.216, 1.274, 21.307], [1.971, 3.674, 23.32], [8.969, 6.48, 23.261], [7.218, 6.525, 21.306], [5.535, 2.667, 19.424], [2.26, 9.538, 17.839], [5.469, 6.482, 23.261], [8.971, 3.671, 23.314], [8.05, 9.115, 12.714], [1.973, 10.362, 21.794], [7.252, 1.602, 19.214], [5.47, 1.233, 23.263], [5.47, 5.112, 21.79], [8.951, 2.65, 19.553], [5.441, 7.882, 19.372], [7.396, 9.293, 14.616], [3.946, 1.404, 19.281], [7.22, 9.248, 21.503], [5.47, 10.362, 21.793], [8.971, 8.92, 23.314], [5.471, 3.674, 23.318], [7.223, 6.775, 19.162], [3.718, 6.523, 21.304], [6.567, 5.799, 17.318], [4.037, 0.231, 17.664], [1.965, 0.37, 19.489], [8.823, 9.759, 15.816], [3.72, 3.996, 21.504], [3.72, 7.774, 22.891], [9.792, 0.925, 17.467], [5.511, 5.361, 19.656], [7.221, 2.526, 22.892], [5.505, 9.248, 17.837], [6.646, 1.834, 16.007], [3.72, 9.246, 21.504], [3.736, 8.219, 17.551], [5.274, 4.153, 17.988], [3.658, 6.801, 19.154], [8.972, 10.361, 21.791], [0.224, 9.248, 21.504], [1.971, 5.111, 21.791], [7.22, 3.998, 21.502], [5.584, 0.091, 19.68], [3.725, 5.463, 17.669], [7.303, 3.143, 17.658], [8.225, 2.676, 15.052], [0.467, 9.113, 17.073], [8.971, 1.229, 23.264], [0.219, 6.522, 21.306], [0.244, 5.659, 17.888], [5.072, 4.129, 12.44], [3.15, 9.87, 14.069], [5.881, 8.502, 15.824], [8.583, 4.454, 13.852], [9.152, 4.472, 16.002], [2.911, 2.38, 16.397], [0.434, 6.814, 19.347], [1.88, 0.76, 16.551], [0.598, 3.208, 18.45], [3.29, 2.97, 18.279], [6.9, 0.477, 17.498], [0.2, 0.498, 14.192], [8.665, 3.886, 14.992], [0.138, 0.223, 15.938], [7.916, 7.188, 14.786], [8.596, 4.588, 10.921], [8.642, 6.269, 13.439], [1.896, 8.01, 19.252], [3.249, 0.504, 14.225], [1.893, 4.576, 17.811], [6.324, 6.696, 15.716]]}, "run_times": ["melt and quench of 2 cells with the learned potential PET-MAD, 64 runs (165 atoms): 2,053 to 5,381 s each on 4 vCPUs (AMD EPYC, Intel Xeon).", "r²SCAN relaxation, 126 runs (165 atoms): 139 to 1,157 s each on 16 vCPUs (AMD EPYC, Intel Xeon).", "HSE06 single point, 4 runs (165 atoms): 400 to 751 s each on 16 vCPUs (AMD EPYC, Intel Xeon)."]}